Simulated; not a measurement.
{"formula": "Ba3Sb4Se9", "space_group": "P2_1/c", "property": "point defect", "of": {"defect": "Sb vacancy", "site": ["Sb", "4e", 0.501, 0.744, 0.3231]}, "method": {"name": "r²SCAN+rVV10 supercell at one k-point, searched from several starting structures in PBEsol, corrected for its size, and set against HSE06's band edges", "program": "VASP 6.6.1, with our DFT code for the band edges and the permittivity, and pydefect 0.10.1 for the correction"}, "notes": ["Charges from +1 to −3 were calculated, in a supercell of 128 atoms whose images lie 8.7 Å apart. There, at one mean-value k-point, away from Γ, VASP relaxed 33 defect structures with PBEsol, and then, with r²SCAN+rVV10, the best at each charge that the defect held. A relaxation stops, often at its first step in the second functional, once it is predicted to gain under 4 meV more in the first or 8 meV in the second, and that gain is counted. One that runs out of steps may have up to 50 meV left. The size correction (after Kumagai and Oba) uses a static permittivity of 13 to 28 by axis. Of three sites it is on the one that is lowest at a charge of −3, by 0.21 and 0.26 eV in PBEsol. Its other charges were started only there, and on another site its levels may differ. Of the four sites that Sb has, only three were calculated.", "At a charge of −1 or above, the vacancy's holes can bond the anions around it in many ways. So further starting structures brought those anions together, or moved one towards the empty site. The most promising new structures, if any, were also relaxed in r²SCAN+rVV10, and count where it finds them clearly lower. A still lower one isn't ruled out.", "Only the nearest neighbours are listed, so longer bonds may be left out.", "The remaining notes are on the crystal's structure and ground state.", "Without spin–orbit coupling, a narrow gap in r²SCAN+rVV10 of a compound of Sb, Te, Hg or Tl can be too wide as well as too narrow."], "caution": "Some of these results are doubtful; see the notes after them.", "values": {"stable_charges": null, "transition_levels": null, "formation_energy_with_fermi_level_at_valence_band_top_eV": null, "formation_energy_with_fermi_level_in_mid_gap_eV": null}, "structure": {"cell": {"a": 4.372, "b": 17.4, "c": 26.084, "beta": 99.56}, "sites": [["Ba", "4e", 0.0192, 0.0586, 0.2676], ["Ba", "4e", 0.0728, 0.1712, 0.8262], ["Ba", "4e", 0.195, 0.125, 0.4499], ["Sb", "4e", 0.3206, 0.659, 0.511], ["Sb", "4e", 0.4287, 0.0913, 0.6071], ["Sb", "4e", 0.4329, 0.0337, 0.1099], ["Sb", "4e", 0.501, 0.744, 0.3231], ["Se", "4e", 0.0985, 0.6377, 0.8093], ["Se", "4e", 0.1178, 0.6387, 0.3504], ["Se", "4e", 0.1996, 0.0535, 0.9335], ["Se", "4e", 0.2063, 0.5662, 0.9609], ["Se", "4e", 0.2809, 0.2298, 0.0358], ["Se", "4e", 0.3512, 0.7467, 0.5916], ["Se", "4e", 0.3973, 0.5497, 0.1359], ["Se", "4e", 0.4535, 0.5372, 0.6979], ["Se", "4e", 0.4669, 0.7051, 0.227]], "relaxed_in": "r²SCAN+rVV10", "starting_structure": "a guess, made by putting other elements into another crystal's structure, and relaxing or resizing it with learned potentials"}, "ground_state": {"method": "r²SCAN+rVV10", "program": "our DFT code", "energy_above_hull_meV_per_atom": 1, "magnetic_order": "none"}, "notes_on_the_results": {"notes": ["The band edges are HSE06's, by our DFT code, 1.4 eV apart. Aligned by the mean electrostatic potential, HSE06's valence-band top lies 0.16 eV below r²SCAN+rVV10's, and its conduction-band bottom 0.13 eV above r²SCAN+rVV10's, whose gap is 1.14 eV with the supercell's settings. These values leave out spin–orbit coupling, which narrows the ground state's gap by 0.07 eV. Unless it is said below, a deep level stays put while those edges move, so its depth changes by that edge's shift.", "The defect's levels aren't settled, since the perfect crystal itself gains by the distortion that the defect sets off.", "What follows is what came out all the same, and none of it is settled. Started from the distortion around one of the defect's states, the perfect supercell falls by 0.37 eV in PBEsol, and each state's energy may hold a gain of that kind. As the Fermi level rises through the gap, the defect's charge goes from +1 to −1, then −3. (+1/−1) lies 0.63 eV above the valence-band top and 0.80 eV below the conduction-band bottom. It takes more than one electron at once (negative U), and there the charge 0 lies 0.32 eV higher. (−1/−3) lies 0.92 eV above the valence-band top and 0.51 eV below the conduction-band bottom. It takes more than one electron at once (negative U), and there the charge −2 lies 0.21 eV higher with its hole self-trapped (and its self-interaction taken out).", "At a charge of −3, its 3 nearest Se (at first 2.58 to 2.69 Å away) move by 0.1 to 0.4 Å outwards. At a charge of −1, one Se atom nearby moves 1.5 Å towards the site, and then has 1 Se at 2.39 Å. At a charge of +1, one Se atom nearby moves 2.3 Å, into the empty site, and then has 2 Se at 2.38 Å.", "Formation energy, not settled: 0.86 eV with the Fermi level in mid-gap (0.32 eV at the valence-band top and −0.88 eV at the conduction-band bottom), under the conditions of growth that favour the defect most, with a chemical potential, counted from the element at 0 K, of −0.22 eV for Sb, in equilibrium with solid BaSe from the Materials Project, solid BaSb₂Se₄ from the Materials Project and solid Ba₄Sb₄Se₁₁ from the Materials Project. Under the conditions that favour it least, it costs 0.22 eV more. Where the energy is below zero, the defect would form until it had moved the Fermi level. These energies put the crystal 1 meV per atom above its competing phases of other formulas, which is within the functional's error, so it is taken as level with them, which narrows the chemical potentials' range or fixes them.", "At a charge of −2 the defect can capture an electron from the conduction-band bottom, which frees 0.72 eV. Its luminescence isn't settled, since its levels aren't, so these numbers are only for information. The atoms then move, by 6.6 amu^½ Å in mass-weighted distance, and give 0.19 eV to phonons, so the emission peaks at 0.53 eV. Of that relaxation, 0.05 eV is the correction for the cell's size, mostly for the ions' polarisation beyond it. The motion and its forces are only those within the cell. By the forces that set off that motion, the phonons' mean energy is 16 meV, and so the Huang–Rhys factor is 12. That makes the band 0.13 eV wide at half its height in the cold, and 0.24 eV at 300 K. The two states' parabolas cross 0.38 eV up, which is the classical barrier to capture without light. Any error in HSE06's gap passes into these energies. This capture is at the level (−2/−3), 0.71 eV above the valence-band top and 0.72 eV below the conduction-band bottom. That isn't among the levels above, since the state at a charge of −2 misses being stable by 0.21 eV where it comes nearest. In that state the hole traps itself. 61% of its orbital is on one Se. The Se's 4 bonds to Ba, of 3.18 to 3.22 Å, lengthen by between 0.07 and 0.10 Å. The Se moves 0.26 Å relative to those neighbours. Another bond of 2.85 Å, between one Sb and one Se, lengthens by 0.16 Å."], "on_the_method": {"known_error": "This sort of defect wasn't checked systematically, but donors' levels deeper than 0.1 eV were 0.4 eV from measured ones on average, and anion vacancies' 0.6 eV; formation energies were 0.5 eV off for Schottky and Frenkel pairs, nearly all in halides, and a like calculation of neutral oxygen vacancies was 0.8 eV off."}}, "run_times": {"this_property": ["Our DFT code, r²SCAN single point, 2 runs (64 atoms): 18 s (8 k-points) and 39 s (24 k-points) on 16 vCPUs (AMD EPYC).", "Our DFT code, r²SCAN single point with band energies, 4 runs (64 atoms): from 43 s (8 k-points, bands at 20 k-points) to 2.0 min (8 k-points, bands at 24 k-points) on 16 vCPUs, summing to 4.7 min.", "Our DFT code, HSE06 single point with band energies (64 atoms, 4 k-points, bands at 3 k-points): 42 min on 32 vCPUs (AMD EPYC).", "Our DFT code, r²SCAN DFPT Γ-point phonons, permittivity and Born charges with their ground state (64 atoms, 12 k-points, further k-points of its own for the field's response): 53 min on 16 vCPUs (AMD EPYC).", "pydefect, finite-size charge corrections, 42 runs: 2 to 11 s each on 4 vCPUs, summing to 2.6 min.", "Its runs, timed or not, include those on the perfect crystal, and any on an element, but not those behind its hull of competing phases."]}}